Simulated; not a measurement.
{"formula": "Y2Ti2O7", "space_group": "Fd-3m", "property": "spin–orbit splittings at the band edges", "method": {"name": "r²SCAN with spin–orbit coupling", "program": "dft", "known_error": "In our tests on 11 semiconductors with no atom heavier than tellurium, r²SCAN's split-off energies were typically 5% under the measured ones (in Carrier and Wei, arXiv:cond-mat/0403409), while its gaps are usually too narrow, and its spin splittings have had only one test against measurement (Sakano et al., arXiv:1205.3005)."}, "notes": ["The bands, and so the gap, were made self-consistent with spin–orbit coupling, with no atom moved.", "The crystal has an inversion, which with time reversal keeps every level twofold, so no band's spins are split.", "The remaining notes are on the crystal's structure and ground state.", "A real form can lie above another if it is made at high pressure or temperature. DFT can also misrank two forms, as r²SCAN puts rutile above anatase, and hcp Co above bcc.", "In a wide-gap oxide of Ti, V, Nb, Ta, Mo or W, the gap in r²SCAN is typically 0 to 15% below the measured edge of absorption, by our tests."], "values": {"r²SCAN_gap_without_the_coupling_eV": 3.28, "r²SCAN_gap_with_the_coupling_eV": 3.28, "valence_top_at": "X", "conduction_bottom_at": "Γ", "valence_spin_splitting_meV": 0, "valence_spin_splitting_coefficient_α_eV_Å": 0, "conduction_spin_splitting_meV": 0, "conduction_spin_splitting_coefficient_α_eV_Å": 0}, "structure": {"origin_choice": 2, "cell": {"a": 10.095}, "sites": [["Y", "16c", 0, 0, 0], ["Ti", "16d", 0.5, 0.5, 0.5], ["O", "8a", 0.125, 0.125, 0.125], ["O", "48f", 0.4204, 0.125, 0.125]], "relaxed_in": "r²SCAN", "starting_structure": "a measured one from the Crystallography Open Database"}, "ground_state": {"method": "r²SCAN", "program": "dft", "energy_above_hull_meV_per_atom": 9, "magnetic_order": "none"}, "notes_on_the_results": {"notes": ["Without the coupling, neither edge is a threefold level that lies clear of the other bands, so no split-off energy is given.", "The remaining notes are on the crystal's structure and ground state.", "The crystal lies 9 meV per atom above another structure of this formula, one built by analogy with a form of Nd₂Ti₂O₇, in space group P2_1."]}, "run_times": {"this_property": ["r²SCAN+SOC single point with band energies (22 atoms, 4×4×4 k-mesh, with a search for the band edges): 59 s on 16 vCPUs (AMD EPYC)."]}}